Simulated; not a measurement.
{"formula": "InN", "space_group": "Fm-3m", "property": "band gap under pressure", "method": {"name": "r²SCAN, from cells of slightly less and more volume with the shape and atoms relaxed, at 0 K", "program": "dft", "known_error": "In our tests of r²SCAN on nine mostly stiff crystals without moments, the gap's dE/d ln V was on average 1.0 eV from the measured one and its dE/dP 7 meV per GPa, though a soft crystal's error per GPa can be many times that."}, "notes": ["The remaining notes are on the crystal's structure and ground state.", "A real form can lie above another if it is made at high pressure or temperature. DFT can also misrank two forms, as r²SCAN puts rutile above anatase, and hcp Co above bcc."], "caution": "The crystal's structure or ground state is in some doubt; see the notes after the results.", "values": {"gap_slope_with_pressure_meV_per_GPa": 39.9, "gap_slope_with_log_volume_eV": -7.42, "least_direct_gap_slope_with_log_volume_eV": -9.88, "hydrostatic_bulk_modulus_GPa": 186}, "measured": ["The measured bulk modulus is 170 GPa (quoted by Ibáñez et al., Physical Review B, 2012).", "Crystals usually soften as they warm, so a modulus that is measured at room temperature tends to lie below the true one at 0 K.", "Measured: bulk modulus 163 GPa (rock-salt, high-pressure phase, zero-pressure value, energy-dispersive XRD).", "Measured on InN (wurtzite, P63mc): pressure slope of the gap 27 meV/GPa.", "Measured on InN (wurtzite, P63mc): pressure slope of the gap 31 meV/GPa."], "structure": {"cell": {"a": 4.655}, "sites": [["In", "4a", 0, 0, 0], ["N", "4b", 0.5, 0.5, 0.5]], "relaxed_in": "r²SCAN", "starting_structure": "a calculated one from the Materials Project"}, "ground_state": {"method": "r²SCAN", "program": "dft", "energy_above_hull_meV_per_atom": 169, "band_gap_eV": 0.43, "magnetic_order": "none"}, "notes_on_the_results": {"notes": ["With 2% less and more volume (steps of 0.02 in ln V), and the shape and atoms relaxed, the pressure changes by +3.89 and −3.54 GPa, which is a bulk modulus of 186 GPa.", "The r²SCAN gap changes by +149 meV when squeezed and by −147 meV when stretched, so dE/d ln V is −7.42 eV and dE/dP is 39.9 meV per GPa.", "The least direct gap changes by +200 meV when squeezed and by −195 meV when stretched, so its dE/d ln V is −9.88 eV and its dE/dP is 53.2 meV per GPa.", "The remaining notes are on the crystal's structure and ground state.", "The crystal lies 169 meV per atom above another structure of this formula, a measured one (COD 1010169) in space group P6_3mc.", "In r²SCAN, a gap as narrow as this crystal's is often half the real one, or less."]}, "run_times": {"this_property": ["r²SCAN relaxation in a fixed cell, 3 runs (2 atoms, 11×11×11 k-mesh, 1 step): 4 to 5 s each on 4 vCPUs (AMD EPYC), summing to 13 s.", "r²SCAN single point with band energies, 3 runs (2 atoms, 10×10×10 k-mesh, bands at 48 k-points): 5 s each on 4 vCPUs (AMD EPYC), summing to 15 s.", "Together these used 1.9 vCPU-minutes."]}}